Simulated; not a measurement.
{"formula": "NaPb2PuBr8", "space_group": "P-1", "property": "relaxed structure and formation energy", "method": {"name": "r²SCAN+U (U = 1 eV on Pu)", "program": "dft", "known_error": "On 18 oxides and halides of Np and Pu in our tests, each left out of the fit of its elements' energies, it missed measured formation enthalpies by 0.04 eV per atom on average, but, partly against estimated enthalpies, it put some halides 0.05 to 0.27 too low."}, "notes": ["A learned potential took the relaxation's first steps, and DFT finished it. No distortion of lower symmetry was looked for, except any that an order of spins or orbitals brings, so the crystal may be unstable against one.", "The values with spin–orbit coupling rest on a further run, with no atom moved and the spins started along c. All the others leave it out. Without spin–orbit coupling, the formation energy of a compound of Pb or Bi is probably too low.", "The hull is built from a list of measured and predicted phases of these elements, in the same method. Most of those were relaxed by a learned potential and then loosely by DFT, which in a few left the potential's cell as it was.", "The energies of the metals with a U, and of O₂, F₂ and Cl₂, each have a shift that is fitted to measured formation enthalpies.", "The density takes Pu's mass number as 244.", "A label such as Br1 counts that element's sites, in the structure's order.", "The formation energy is relative to bcc Na, fcc Pb, Pu's fitted energy and solid Br₂.", "Our list of phases has no other structure of this formula, so none was compared.", "The moments on plutonium are the spins alone, without the orbital moment, which opposes the spin and is usually as large or larger. The real moments on plutonium, and their order, may be quite different, or they may vanish. With five 5f electrons plutonium's real moment is about 1 μB at most, and with six it is zero, so a larger spin here doesn't mean a larger real moment.", "Plutonium has no stable isotope, so this crystal is radioactive.", "The formation energy isn't corrected for spin–orbit coupling.", "Without spin–orbit coupling, the gap in r²SCAN+U of a compound of Pb, Bi or Po can be far wider than the real one, as it is in PbTe and Bi₂Te₃.", "With spin–orbit coupling a gap in r²SCAN+U is usually too narrow, so it needn't be nearer the real one than the gap without.", "r²SCAN+U can choose the wrong magnetic order, or give one to a crystal that really has none."], "caution": "Some of these results are doubtful; see the notes after them.", "structure": {"cell": {"a": 6.756, "b": 7.118, "c": 8.93, "alpha": 89.88, "beta": 90.15, "gamma": 89.51}, "sites": [["Na", "1a", 0, 0, 0], ["Pb", "2i", 0.5004, 0.5002, 0.2405], ["Pu", "1b", 0, 0, 0.5], ["Br", "2i", 0.2373, 0.8494, 0.2567], ["Br", "2i", 0.2366, 0.8514, 0.7434], ["Br", "2i", 0.2398, 0.3344, 0.4995], ["Br", "2i", 0.2567, 0.3415, 0.0001]], "relaxed_in": "r²SCAN+U (U = 1 eV on Pu)", "before_relaxation": {"source": "a calculated one from the Alexandria database", "space_group": "P-1", "cell": {"a": 6.819, "b": 7.184, "c": 9.001, "alpha": 89.5, "beta": 89.65, "gamma": 89.27}, "sites": [["Na", "1a", 0, 0, 0], ["Pb", "2i", 0.4995, 0.4989, 0.2422], ["Pu", "1b", 0, 0, 0.5], ["Br", "2i", 0.231, 0.8462, 0.2596], ["Br", "2i", 0.2337, 0.8498, 0.7406], ["Br", "2i", 0.242, 0.3289, 0.5037], ["Br", "2i", 0.2621, 0.3403, 0.001]]}}, "values": {"formation_energy_eV_per_atom": -1.477, "energy_above_hull_meV_per_atom": 21, "band_gap_eV": 1.94, "gap_is_direct": true, "least_direct_gap_eV": 1.94, "density_g_per_cm3": 5.11, "volume_Å3_per_atom": 35.79, "magnetic_order": "ferromagnetic", "kind_of_order_is_decided_in_this_method": false, "net_moment_μB_per_formula_unit": 5.0, "band_gap_with_spin_orbit_eV": 1.7, "dimensions_of_bonding": 3, "is_polar": false, "nearest_neighbours_Å": {"Pu–Br": 2.89, "Pb–Br": 2.94, "Na–Br": 2.99}, "neighbours": {"Na": "6 Br (4 at 2.99 and 2 at 3.00 Å) [NaBr₆ octahedron, angles 80 to 100°]", "Pb": "6 Br at 2.94 to 3.14 Å [PbBr₆ octahedron, angles 85 to 95°]", "Pu": "6 Br (4 at 2.89 and 2 at 2.91 Å) [PuBr₆ octahedron, angles 83 to 97°]", "Br1 and Br2": "1 Pu at 2.89 to 2.91 Å, 1 Na at 2.99 Å and 1 Pb at 3.05 to 3.06 Å", "Br3": "1 Pu at 2.89 Å and 2 Pb at 3.14 Å", "Br4": "2 Pb at 2.94 Å and 1 Na at 3.00 Å"}, "lowest_mixture_of_other_formulas": [{"formula": "PbBr2", "space_group": "C2/c", "share_of_atoms": 0.5, "formation_energy_eV_per_atom": -1.07, "structure_is_from": "our own calculations"}, {"formula": "PuBr3", "space_group": "C2/m", "share_of_atoms": 0.333, "formation_energy_eV_per_atom": -1.983, "structure_is_from": "the Materials Project"}, {"formula": "NaBr", "space_group": "Fm-3m", "share_of_atoms": 0.167, "formation_energy_eV_per_atom": -1.807, "structure_is_from": "the Materials Project"}], "energy_above_that_mixture_meV_per_atom": 21}, "notes_on_the_results": {"notes": ["Another state ties with parallel spins, which are shown by convention.", "The lowest orders that were compared lie within 1 meV per magnetic atom of each other, so in this method the crystal would order only below about 10 K, if at all, unless other pairs of spins couple more strongly.", "The crystal's structure is within 0.1 Å of space group P2/m.", "Through its 6 Br, Na shares edges with 2 Pu, and corners with 8 Pb. Through its 6 Br, Pb shares edges with 2 Pb, and corners with 4 Na and 4 Pu. Through its 6 Br, Pu shares edges with 2 Na, and corners with 8 Pb.", "The PbBr₂ in the mixture lies 8 meV per atom below a measured form, which is in space group Pnma (COD 9009196).", "The magnetic order is undecided, since the lowest states are too close to rank with confidence.", "Occupations of the f shells' natural orbitals, out of 1 for each spin, with U = 1 eV on Pu: Pu, majority 1.00, 0.99 × 4, 0.07 × 2 and minority 0.04 × 2, 0.03, 0.01 × 3, 0.00. These 5f orbitals are found without spin–orbit coupling, which would mix them, so the real states are combinations of them.", "The electrons with a U may settle in several states, and this is the lowest that a search found in this cell.", "The band gap is direct, at the zone-boundary point k = (0.5, 0.5, −0.5). Both edges of the gap belong to the majority spin. The valence bands are as high at Γ, to within 0.01 eV. Here k is in the reciprocal axes of the conventional cell."]}, "run_times": {"relaxation_and_ground_state": ["The learned potential PET-OMat, first guess at the structure, which DFT may not use (12 atoms): 8 s on 4 vCPUs (Intel Xeon).", "r²SCAN+U single point, 10 runs (12 atoms, spin-polarised): from 26 s (12 k-points, light settings) to 7.0 min (24 k-points) on 4 vCPUs (Intel Xeon), summing to 13 min.", "r²SCAN+U single point, 7 runs (24 atoms, spin-polarised, light settings): from 14 s to 29 s (both of those: 9 k-points) on 16 vCPUs (Intel Xeon), summing to 2.4 min.", "r²SCAN+U search for the lowest filling of the orbitals, 2 runs (12 atoms, 8 k-points, spin-polarised, light settings): 60 s to 4.4 min each on 4 vCPUs (Intel Xeon).", "r²SCAN+U relaxation, 4 runs (spin-polarised): from 4.7 min (12 atoms, 96 k-points, 2 steps) to 8.4 min (24 atoms, 48 k-points, 2 steps) on 16 vCPUs (Intel Xeon), summing to 26 min.", "r²SCAN+U single point with band energies, 3 runs (12 atoms, spin-polarised): from 39 s (18 k-points, bands at 16 k-points) to 2.3 min (96 k-points, bands at 107 k-points) on 16 vCPUs (Intel Xeon), summing to 4.6 min.", "r²SCAN+U+SOC single point with band energies, 2 runs (12 atoms, 18 k-points): 3.8 min (bands at 16 k-points) and 18 min (with a search for the band edges over many further k-points) on 16 vCPUs (Intel Xeon).", "Together these used 16 vCPU-hours."]}}